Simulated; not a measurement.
{"formula": "C12H10O16Tb2", "space_group": "P-1", "property": "refractive index and optical absorption", "method": {"name": "r²SCAN+rVV10 by independent particles, moved to HSE06's gap, without excitons, local fields, phonons or spin–orbit coupling", "program": "our DFT code"}, "notes": ["Local fields, which are strong in a molecule or a molecular ion, would lower the index most along its bonds, and can halve the birefringence, though they hardly changed a carbonate's. The 4f electrons of Tb are held in the core, so every transition from or to them is missing, and the real crystal can absorb light below these onsets.", "Coordinates of k are in the reciprocal axes of the conventional cell.", "The remaining notes are on the crystal's structure and ground state.", "Tb is calculated as trivalent, with its 4f electrons held in the core, so their moment and levels are left out. Its PAW file is pslibrary's, regenerated with an added f projector that was set by agreement with VASP.", "Tb's filled 4f level can really lie above the anions' bands, and narrow the gap greatly.", "The gap in r²SCAN+rVV10 is usually too narrow, unless a real 4f level lies inside it."], "values": {"refractive_index_at_long_wavelengths": 1.73, "electronic_permittivity": 2.99, "refractive_index_at_589_nm": 1.76, "refractive_index_at_589_nm_by_polarisation": {"at 37° from a": 1.63, "at 21° from c": 1.79, "at 43° from b": 1.85}, "birefringence_at_long_wavelengths": 0.195, "birefringence_at_589_nm": 0.221, "abbe_number": 30, "onset_of_direct_absorption_at_1_per_μm_eV": 4.72, "onset_above_band_gap_eV": 0.02, "onset_of_direct_absorption_at_10_per_μm_eV": 4.79, "direct_absorption_at_589_nm_per_μm": 0, "efficiency_of_an_ideal_solar_cell_0.5_μm_thick_by_direct_absorption_percent": 0.0}, "structure": {"cell": {"a": 6.021, "b": 8.557, "c": 8.891, "alpha": 110.44, "beta": 111.49, "gamma": 90.73}, "sites": [["Tb", "2i", 0.194, 0.1465, 0.3134], ["H", "2i", 0.0155, 0.163, 0.6005], ["H", "2i", 0.1716, 0.7738, 0.5361], ["H", "2i", 0.2882, 0.8643, 0.9708], ["H", "2i", 0.2499, 0.518, 0.1703], ["H", "2i", 0.3133, 0.7759, 0.7888], ["C", "2i", 0.1808, 0.2068, 0.9353], ["C", "2i", 0.3521, 0.3558, 0.9697], ["C", "2i", 0.3627, 0.5104, 0.0975], ["C", "2i", 0.3871, 0.5355, 0.5097], ["C", "2i", 0.4918, 0.3446, 0.8715], ["C", "2i", 0.4925, 0.8198, 0.2585], ["O", "2i", 0.0228, 0.8229, 0.5107], ["O", "2i", 0.0413, 0.1227, 0.7783], ["O", "2i", 0.1796, 0.1732, 0.0611], ["O", "2i", 0.2017, 0.8188, 0.8434], ["O", "2i", 0.1907, 0.439, 0.4263], ["O", "2i", 0.4174, 0.9346, 0.2023], ["O", "2i", 0.46, 0.1703, 0.589], ["O", "2i", 0.4237, 0.6895, 0.6094]], "relaxed_in": "r²SCAN+rVV10", "starting_structure": "a measured one from the Crystallography Open Database"}, "ground_state": {"method": "r²SCAN+rVV10", "program": "our DFT code", "energy_above_hull_meV_per_atom": 86, "magnetic_order_without_4f_moments": "none"}, "notes_on_the_results": {"notes": ["Every transition is moved up by 1.03 eV, which makes the least direct gap 4.72 eV, as in HSE06. That is also its band gap, to within 0.02 eV.", "The transition across r²SCAN+rVV10's least direct gap, at the zone-boundary point k = (0, 0.5, 0), is weak: its Kane energy 2|p|²/m is 0.43 eV, as a mean over polarisations. No transition at that point up to 3.0 eV higher has a mean Kane energy of 1 eV. But absorption is strong just above that gap, so the transition across the least direct gap doesn't describe the edge.", "Some polarisation reaches 1 per μm at 4.72 eV, and at 5.23 eV all of them do, a spread of 0.50 eV. The first polarisation lies at 33° from c and the last at 54° from c, 86° apart.", "Up to 12 eV, the mean ε₂, smoothed, has 7 peaks, of which the lowest in energy and the most prominent are 2.5 at 5.1 eV, 2.3 at 5.6 eV, 1.7 at 7.0 eV and 2.1 at 10.1 eV.", "The onsets share the error of HSE06's gap. In our tests on crystals other than halides to which it gave 4 to 6 eV, HSE06 missed 14 measured band gaps by 0.4 eV on average, nearly always too narrow, and 28 edges of absorption by as much, either way."], "on_the_method": {"known_error": "We have no test with 4f electrons held in the core, and in our tests on 54 other crystals with direct gaps over 1.2 eV, it missed the refractive index measured below the gap by 3% on average."}}, "run_times": {"this_property": ["Our DFT code, HSE06 single point with band energies (40 atoms, 18 k-points, bands at 7 k-points): 4.5 min on 16 vCPUs (AMD EPYC).", "Our DFT code, r²SCAN+rVV10 single point with independent-particle optics, 2 runs (40 atoms, 48 k-points): 26 s (1 k-point for the optics, 71 empty bands) and 4.7 min (107 empty bands) on 16 vCPUs (AMD EPYC).", "Together these used 2.6 vCPU-hours."]}}